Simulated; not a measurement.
{"formula": "La2YRhO6", "space_group": "P2_1/c", "property": "point defect", "of": {"defect": "F on O's site", "site": ["O", "4e", 0.1536, 0.0382, 0.2612]}, "method": {"name": "HSE06 supercell at one k-point, with the atoms held where r²SCAN left them after a search in PBEsol, and corrected for its size, with a higher spin's energy counted from its closed shell's by a second code", "program": "VASP 6.6.1, with our DFT code for the band gap and the permittivities, our DFT code for the energy of a higher spin against its closed shell, and pydefect 0.10.1 for the correction", "known_error": "Twenty donors' levels were 0.13 eV from measured ones on average, but the eight deeper than 0.1 eV were 0.3 off and the worst 1.2. None of those checks against measurement had a state whose energy was counted from its closed shell's by a second code, as one is here."}, "notes": ["The remaining notes are on the crystal's structure and ground state.", "In our tests on compounds of Rh, Ir, Pd, Pt or Au with oxygen or a halogen, the gap in r²SCAN was typically 30 to 50% narrower than HSE06's, which may itself be too wide."], "caution": "Some of these results are doubtful; see the notes after them.", "structure": {"cell": {"a": 5.712, "b": 5.904, "c": 9.88, "beta": 124.25}, "sites": [["La", "4e", 0.2673, 0.0536, 0.7509], ["Y", "2a", 0, 0, 0], ["Rh", "2d", 0.5, 0, 0.5], ["O", "4e", 0.1536, 0.0382, 0.2612], ["O", "4e", 0.2649, 0.6949, 0.0554], ["O", "4e", 0.3678, 0.2098, 0.0563]], "relaxed_in": "r²SCAN", "starting_structure": "a calculated one from the Alexandria database"}, "values": {"host_band_gap_eV": 3.63, "stable_charges": [1, 0, -1], "transition_levels": [{"charges": "+1/0", "above_valence_band_eV": 2.02, "below_conduction_band_eV": 1.61}, {"charges": "0/-1", "above_valence_band_eV": 3.07, "below_conduction_band_eV": 0.56}]}, "ground_state": {"method": "r²SCAN", "program": "our DFT code", "energy_above_hull_meV_per_atom": 32, "magnetic_order": "none"}, "notes_on_the_results": {"notes": ["Charges from +1 to −1 were calculated, in a supercell of 80 atoms whose images lie 11.4 Å apart. There, at one mean-value k-point, away from Γ, VASP relaxed 14 defect structures with PBEsol, and then, with r²SCAN, the best at each charge that the defect held. A relaxation stops, often at its first step in the second functional, once it is predicted to gain under 4 meV more in the first or 8 meV in the second, and that gain is counted. One that runs out of steps may have up to 50 meV left. The size correction (after Kumagai and Oba) uses a static permittivity of 21 to 23 by axis. Of three sites it is on the one that is lowest at a charge of +1, by 0.06 and 0.06 eV in PBEsol. Its other charges were started only there, and on another site its levels may differ.", "VASP then ran HSE06 on three of the defect's structures and on the perfect cell, with the atoms held. Those are the states that were stable in r²SCAN or might become so, and the hybrid hasn't tested any other charge. The valence-band top is the perfect cell's highest level, moved by r²SCAN's step from its k-point to the true top, and the gap of 3.6 eV is HSE06's by our DFT code.", "As the Fermi level rises through the gap, the defect's charge goes from +1 to 0, then −1. (+1/0) lies 2.02 eV above the valence-band top and 1.61 eV below the conduction-band bottom. (0/−1) lies 3.07 eV above the valence-band top and 0.56 eV below the conduction-band bottom.", "Counting from the valence-band top, the study from r²SCAN's energies, in the same gap, has (+1/0) at 2.18 eV; (0/−1) at 2.96 eV.", "At a charge of +1, it has 1 Rh at 2.16 Å, 1 Y at 2.32 Å and 2 La at 2.53 to 2.65 Å, where O had 1 Rh at 2.07 Å, 1 Y at 2.22 Å and 2 La at 2.40 to 2.51 Å. At a charge of 0, with one unpaired electron and 85% of the atoms' spin on one Rh, it has 1 Y at 2.22 Å, 2 La at 2.40 to 2.54 Å and 1 Rh at 2.45 Å, where O had 1 Rh at 2.07 Å, 1 Y at 2.22 Å and 2 La at 2.40 to 2.51 Å, and lies 0.4 Å off the site. At a charge of −1, with two unpaired electrons and 82% of the atoms' spin on one Rh, it has 1 Y at 2.23 Å, 2 La at 2.42 to 2.56 Å and 1 Rh at 2.42 Å, where O had 1 Rh at 2.07 Å, 1 Y at 2.22 Å and 2 La at 2.40 to 2.51 Å, and lies 0.3 Å off the site.", "Where a closed shell's last filled and first empty orbitals lay close in energy and were at least partly localised, our DFT code relaxed it in r²SCAN both without spin and as a triplet. For the charge of −1, where they lay 0.87 eV apart, the triplet lies 0.05 eV higher than the closed shell. So the spin at −1 is unsure in r²SCAN. Our DFT code then ran HSE06 on both spins, each held at its own structure in r²SCAN. The higher spin's energy is VASP's for the closed shell plus our DFT code's difference, and its atoms' spins are our DFT code's, by Hirshfeld's partition. In HSE06 the triplet at −1 is 0.01 eV lower than the closed shell, and takes its place. That is too near for HSE06 to settle the spin. No state with opposed spins and no net moment was sought.", "Each charge's spin was chosen at a k-point that splits degenerate levels, and in PBEsol unless another came close there or a triplet was run as above, so a higher one may be the true one. Only the nearest neighbours are listed, so longer bonds may be left out.", "In the study in r²SCAN, the last electron at a charge of −1 is bound hardly more deeply, if at all, than one that traps itself in the perfect crystal, which gains 0.75 eV with its self-interaction avoided. So it may belong or pass to the host, and that charge may not be stable. In such a compound of Rh, HSE06's gap may be too wide as well as too narrow, and the levels' depths err with it."]}, "run_times": {"this_property": ["Our DFT code, r²SCAN single point (20 atoms, 36 k-points): 19 s on 4 vCPUs (Intel Xeon).", "Our DFT code, HSE06 single point with band energies (20 atoms, 36 k-points, bands at 6 k-points): 3.5 min on 16 vCPUs (Intel Xeon).", "Our DFT code, r²SCAN single point with band energies (20 atoms, 80 k-points, bands at 4 k-points): 24 s on 4 vCPUs (Intel Xeon).", "Our DFT code, r²SCAN DFPT Γ-point phonons, permittivity and Born charges with their ground state (20 atoms, 60 k-points, further k-points of its own for the field's response): 96 s on 16 vCPUs (Intel Xeon).", "pydefect, finite-size charge corrections, 17 runs: 1 to 3 s each on 4 vCPUs, summing to 35 s.", "Our DFT code, r²SCAN relaxation of a supercell's atoms, to compare its spins, 2 runs (80 atoms, 1 k-point): 76 s (2 steps) and 25 min (spin-polarised, 9 steps) on 4 vCPUs (Intel Xeon).", "Our DFT code, HSE06 single point of a supercell, to compare its spins, 2 runs (80 atoms, 1 k-point): 3.8 min and 7.2 min (spin-polarised) on 4 vCPUs (Intel Xeon).", "Its runs, timed or not, include those on the perfect crystal, and the semilocal search for the defect's structures."]}}